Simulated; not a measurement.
{"formula": "Cs2RbGa9", "space_group": "I-4m2", "property": "band gap", "method": {"name": "HSE06, without phonons or spin–orbit coupling, but for the values that name the coupling", "program": "dft", "known_error": "In our tests on 27 semiconductors to which it gave under 1 eV, HSE06 missed the measured gap by 0.2 eV on average."}, "notes": ["HSE06's band edges were sought on its k-mesh, at points where the ground state's bands lie at or near their edges, and where its own levels pointed to a narrower gap. So a place that symmetry doesn't fix is usually taken from those bands, and is only rough.", "Coordinates of k are in the reciprocal axes of the conventional cell."], "structure": {"cell": {"a": 6.38, "c": 15.066}, "sites": [["Cs", "4e", 0, 0, 0.1231], ["Rb", "2c", 0, 0.5, 0.25], ["Ga", "2d", 0, 0.5, 0.75], ["Ga", "8i", 0.192, 0, 0.3599], ["Ga", "8i", 0.2914, 0, 0.5256]], "relaxed_in": "r²SCAN", "starting_structure": "a calculated one from the Open Quantum Materials Database"}, "values": {"band_gap_eV": 0.53, "gap_type": "indirect", "valence_top_at": "near k = (0.38, 0, 1)", "conduction_bottom_at": "near k = (0.39, 0.39, 1)", "least_direct_gap_eV": 0.75, "least_direct_gap_at": "near k = (0.37, 0.37, 1)", "band_gap_with_spin_orbit_eV": 0.52}, "ground_state": {"method": "r²SCAN", "program": "dft", "energy_above_hull_meV_per_atom": 0, "band_gap_eV": 0.36, "magnetic_order": "none"}, "notes_on_the_results": {"notes": ["The gap with spin–orbit coupling is HSE06's, less the 0.01 eV that the coupling takes from the gap in r²SCAN on this structure."]}, "run_times": {"this_property": ["HSE06 single point with band energies (12 atoms, 75 k-points, bands at 12 k-points): 48 s on 16 vCPUs (AMD EPYC).", "r²SCAN+SOC single point with band energies (12 atoms, 75 k-points, with a search for the band edges over many further k-points): 40 s on 16 vCPUs (AMD EPYC).", "Together these used 23 vCPU-minutes.", "Of these, the runs added for a study of the band edges with spin–orbit coupling (methods run: r²SCAN+SOC) used 11 vCPU-minutes.", "A calculation may also rest on runs that weren't added for it."]}}